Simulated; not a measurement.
{"formula": "Mg2PdAu6", "space_group": "C2/m", "property": "band gap", "method": {"name": "HSE06, without phonons or spin–orbit coupling", "program": "dft", "known_error": "In our tests HSE06 closed several narrow gaps, of up to 0.3 eV, and an optical one of 0.75 eV. A zero can also be false where the real crystal has a lower symmetry."}, "values": {"band_gap_eV": 0.0, "band_gap_with_spin_orbit_eV": null}, "structure": {"cell": {"a": 12.496, "b": 3.94, "c": 6.569, "beta": 108.63}, "sites": [["Mg", "4i", 0.4434, 0, 0.6845], ["Pd", "2a", 0, 0, 0], ["Au", "4i", 0.1039, 0, 0.6629], ["Au", "4i", 0.2191, 0, 0.3353], ["Au", "4i", 0.3353, 0, 0.9992]], "relaxed_in": "r²SCAN", "starting_structure": "a calculated one from the Alexandria database"}, "ground_state": {"method": "r²SCAN", "program": "dft", "energy_above_hull_meV_per_atom": 29, "band_gap_eV": 0.0, "band_gap_with_spin_orbit_eV": 0.0, "magnetic_order": "none"}, "notes_on_the_results": {"notes": ["HSE06 with spin–orbit coupling wasn't run, since so plain a metal would have no gap with it either."]}, "run_times": {"this_property": ["HSE06 single point with band energies (9 atoms, 108 k-points, bands at 8 k-points): 31 s on 16 vCPUs (AMD EPYC)."]}}